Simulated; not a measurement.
{"formula": "Na3OCl", "space_group": "Pm-3m", "property": "point defect", "of": {"defect": "F on O's site"}, "method": {"name": "r²SCAN supercell at one k-point, searched from several starting structures in PBEsol, relaxed in VASP, given its energies by single points in our DFT code, corrected for its size, and set against HSE06's band edges", "program": "VASP 6.6.1 for the supercells' structures, with our DFT code for their energies, our DFT code for the band edges and the permittivity, and pydefect 0.10.1 for the correction", "known_error": "Twenty donors' levels were 0.15 eV from measured ones on average, but the seven deeper than 0.1 eV were 0.4 off and the worst 1.4; formation energies were 0.5 eV off for Schottky and Frenkel pairs, nearly all in halides, and a like calculation of neutral oxygen vacancies was 0.8 eV off. All those tests but the oxygen vacancies' had VASP's energies for the supercells, and not our DFT code's. The cells weren't relaxed again in our DFT code, which would usually change the energies only slightly."}, "notes": ["Charges from +1 to −1 were calculated, in a supercell of 50 atoms whose images lie 10.0 Å apart. There, at one mean-value k-point, away from Γ, VASP relaxed nine defect structures with PBEsol, and then, with r²SCAN, the best at each charge that the defect held. A relaxation stops, often at its first step in the second functional, once it is predicted to gain under 4 meV more in the first or 8 meV in the second, and that gain is counted. One that runs out of steps may have up to 50 meV left. The size correction (after Kumagai and Oba) uses a static permittivity of 14.5.", "The remaining notes are on the crystal's structure and ground state.", "The gap in r²SCAN is typically 20 to 30% too narrow, by our tests."], "caution": "Some of these results are doubtful; see the notes after them.", "values": {"host_band_gap_eV": 3.58, "stable_charges": [1, 0], "further_charges_may_be_stable": true, "transition_levels": [{"charges": "+1/0", "above_valence_band_eV": 3.56, "below_conduction_band_eV": 0.02, "kind": "shallow donor"}], "formation_energy_with_fermi_level_at_valence_band_top_eV": {"+1": -2.42, "0": 1.13}, "formation_energy_with_fermi_level_in_mid_gap_eV": -0.63, "growth_for_these_energies": {"favours_the_defect": "most", "chemical_potentials_from_elements_at_0_K_eV": {"F": -5.9, "O": -4.07}, "in_equilibrium_with": ["the phases into which the crystal would decompose, in its place", "elemental Na", "solid Na₂O from the Materials Project", "solid NaF from the Materials Project"]}}, "structure": {"cell": {"a": 4.466}, "sites": [["Na", "3c", 0, 0.5, 0.5], ["O", "1b", 0.5, 0.5, 0.5], ["Cl", "1a", 0, 0, 0]], "relaxed_in": "r²SCAN", "starting_structure": "a measured one from the Crystallography Open Database"}, "ground_state": {"method": "r²SCAN", "program": "our DFT code", "energy_above_hull_meV_per_atom": 7, "magnetic_order": "none"}, "notes_on_the_results": {"notes": ["Aligned by the mean electrostatic potential, HSE06's valence-band top lies 0.78 eV below r²SCAN's, and its conduction-band bottom 0.09 eV above r²SCAN's, whose gap is 2.71 eV with the supercell's settings. Unless it is said below, a deep level stays put while those edges move, so its depth changes by that edge's shift.", "The formation energies and levels are from single points in our DFT code with r²SCAN, at the same k-point, on the structures that VASP relaxed: the perfect cell's and the defect's at a charge of +1. The elements' energies are our DFT code's too, as the chemical potentials are. The structures, the spins, the orbitals that decide which states count and the band masses are VASP's. So are r²SCAN's own gap and band edges above.", "The level (+1/0) is shallow: no deeper state of its electron was found by a search that began in PBEsol, and a hydrogen-like model with a calculated band mass of 0.39 free-electron masses binds it by roughly 0.025 eV.", "At a charge of +1, it has 6 Na at 2.30 Å, where O had 6 Na at 2.23 Å.", "These energies put the crystal 7 meV per atom above its competing phases of other formulas, which is within the functional's error, so it is taken as level with them, which narrows the chemical potentials' range or fixes them.", "At a charge of −1 the extra electrons spread widely from each of the search's usual starting structures that settled in PBEsol, whose conduction band lies too low. So three distorted starting structures were relaxed again at a k-point where that band lies 0.96 eV higher. None gave a settled structure with those electrons localised in the gap. A DX centre isn't ruled out.", "Cl₂, F₂ and O₂ are taken as no richer than at 1000 K and 1 bar, and all else is at 0 K. With the Fermi level less than 2.42 eV above the valence-band top its energy is below zero, so it would form until it had pushed the Fermi level back.", "Only the nearest neighbours are listed, so longer bonds may be left out. HSE06 often makes so wide a gap too narrow, by a few tenths of an eV or, in the widest, by over 2 eV, so levels may lie further from one edge or both than is given, and one just inside the true gap may be missed. The edges' error also passes into the formation energies of charged states, and of those with a shallow or localised carrier.", "Another form of this crystal is 3 meV per atom lower, so this one may be unstable to a distortion that this supercell can't hold."]}, "run_times": {"this_property": ["Our DFT code, r²SCAN single point, 2 runs (5 atoms): 3 s (500 k-points) and 4 s (5×5×5 k-mesh) on 4 vCPUs (Intel Xeon).", "Our DFT code, HSE06 single point with band energies (5 atoms, 5×5×5 k-mesh, bands at 2 k-points): 6 s on 16 vCPUs (AMD EPYC).", "Our DFT code, r²SCAN single point with band energies (5 atoms, 256 k-points, bands at 4 k-points): 5 s on 4 vCPUs (Intel Xeon).", "Our DFT code, r²SCAN DFPT Γ-point phonons, permittivity and Born charges with their ground state (5 atoms, 256 k-points, further k-points of its own for the field's response): 31 s on 4 vCPUs (AMD EPYC).", "pydefect, finite-size charge corrections, 8 runs: 1 to 4 s each on 4 vCPUs, summing to 15 s.", "Our DFT code, r²SCAN single point, 2 runs (50 atoms, 1 k-point): 6 s and 14 s (charged cell) on 4 vCPUs (Intel Xeon).", "Its runs, timed or not, include those on the perfect crystal, and any on an element, but not those behind its hull of competing phases."]}}